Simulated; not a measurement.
{"formula": "Y2Ir2O7", "space_group": "Fd-3m", "property": "dilute substitutional solute", "of": {"solute": "Pt"}, "method": {"name": "r²SCAN supercell, relaxed in a fixed cell and corrected for its strain", "program": "dft", "known_error": "In pure non-magnetic metals, plain r²SCAN missed 22 measured heats of solution by 0.13 eV on average and up to 0.5, 32 changes of volume by 0.6 Å³ and up to 3.8, with transition metals' the worst, and 18 bindings with a vacancy by 0.07 eV and up to 0.2, and all three heats at saturation were 0.3 to 0.7 eV too high; no compound was checked; no magnet was checked in this functional."}, "notes": ["One atom of Pt took the place of one of Ir or Y or O in a ferromagnetic supercell of 88 atoms that repeats every 10.2 Å, and the atoms were relaxed in the fixed cell. Each of four unlike sites was calculated.", "An element's sites are numbered in the order in which the structure lists them.", "The values leave out spin–orbit coupling.", "The remaining notes are on the crystal's structure and ground state.", "Without a U, r²SCAN can turn an insulating oxide or halide with moments into a metal.", "The magnetic orders were compared without spin–orbit coupling, which is strong on Ir, and can change which is lowest.", "r²SCAN can give a metal moments that are too large, or that the real one lacks, and can choose the wrong order."], "caution": "The crystal's structure or ground state is in some doubt; see the notes after the results.", "structure": {"origin_choice": 2, "cell": {"a": 10.164}, "sites": [["Y", "16c", 0, 0, 0], ["Ir", "16d", 0.5, 0.5, 0.5], ["O", "8a", 0.125, 0.125, 0.125], ["O", "48f", 0.4128, 0.125, 0.125]], "relaxed_in": "r²SCAN", "starting_structure": "a calculated one from the Materials Project"}, "values": {"replaces": "Ir", "heat_of_solution_from_its_element_eV": -0.51, "chemical_potential_of_the_replaced_atom_for_that_heat_from_its_element_eV": -0.79, "heat_of_solution_at_saturation_eV": -0.03, "change_of_volume_Å3_per_solute_atom": 0.5}, "ground_state": {"method": "r²SCAN", "program": "dft", "energy_above_hull_meV_per_atom": 0, "magnetic_order": "ferromagnetic"}, "notes_on_the_results": {"notes": ["Its heat of solution on Ir is −0.51 eV, counted from fcc Pt (space group Fm-3m), so dissolving it gives off heat. That is for the growth of the host that favours the solute most, with a chemical potential, counted from the element at 0 K, of −0.79 eV for Ir, in equilibrium with O₂ gas at 1000 K and 1 bar and solid Y₂O₃ from the Materials Project. The heat would be 1.87 eV on Y, 5.24 eV on O2 and 8.33 eV on O1, in the growth that favours each. So those differences needn't be site preferences. The Pt prefers the site of Ir to that of Y by 2.53 eV where the host is grown poorest in Ir, the site of Ir to that of Y by 2.24 eV where it is poorest in Y, and the site of Ir to that of Y by 2.33 eV where it is poorest in O. At saturation the heat on Ir is −0.03 eV, with chemical potentials, counted from the elements at 0 K, of −0.48 eV for Pt and −0.79 eV for Ir, in equilibrium with solid Y₂Pt₂O₇ from the Materials Project. With little or no cost even then, it may dissolve far beyond the dilute limit, or form a compound that isn't listed.", "With the Pt on Ir, relaxing moves the nearest atoms: 6 O by 0.02 Å outwards. The Pt stays on the site, and as nearest neighbours has 6 O at 2.02 Å. By the cell's stress and the host's bulk modulus, each atom of Pt would swell the crystal by 0.5 Å³, or 4% of a mean atom's volume. The Pt has next to no moment. It changes the crystal's net moment by −0.84 μB.", "On Y the Pt would change the volume by −3.2 Å³, has a moment of 0.53 μB along the host's, and has 8 O at 2.05 to 2.72 Å. On O2 it would change the volume by +14.7 Å³, ends 0.71 Å off the site, has a moment of 0.23 μB against the host's, and has 2 Ir at 2.33 Å, 4 O at 2.38 to 2.79 Å and 1 Y at 2.66 Å. On O1 it would change the volume by +15.6 Å³, ends 1.29 Å off the site, has next to no moment, and has 3 Y at 2.54 Å and 6 O at 2.56 to 2.64 Å.", "No site between the atoms was calculated. Each cell was relaxed again after the Pt had been pushed 0.3 Å off its place, so that no symmetry could hold it. That lowered the cell's energy by 0.08 eV for the lone Pt on Y, 0.40 eV for the lone Pt on O2 and 1.03 eV for the lone Pt on O1, and the results above are for those forms. A lower form may still have been missed. Zero-point motion and the entropy of vibrations are left out.", "The remaining notes are on the crystal's structure and ground state.", "The Ir ions lie on a symmetry axis and, by a rough count from the net moment, may have their d level partly filled, and no run started from a Jahn–Teller distortion that alternates from ion to ion. So r²SCAN could have missed a gap that needs such a distortion, or an order of the orbitals or charges.", "Spin–orbit coupling takes the ground state's density of states at the Fermi level from 0.25 to 0.39 per eV per atom.", "Spin–orbit coupling takes the ground state's largest spin moment from 0.50 to 0.26 μB."]}, "run_times": {"this_property": ["Choice of a supercell: 3 s on 16 vCPUs (AMD EPYC).", "r²SCAN single point (22 atoms, 8×8×8 k-mesh, spin-polarised): 10 s on 16 vCPUs (AMD EPYC).", "r²SCAN single point, 23 runs (spin-polarised): from 13 s (22 atoms, 8×8×8 k-mesh) to 14 min (88 atoms, 128 k-points) on 16 vCPUs (AMD EPYC), summing to 78 min.", "r²SCAN relaxation in a fixed cell, 15 runs (88 atoms, 3×3×3 k-mesh, spin-polarised): from 50 s (5 steps) to 9.3 min (13 steps) on 16 vCPUs (AMD EPYC), summing to 51 min.", "Together these used 35 vCPU-hours.", "Its runs, timed or not, include those on the perfect crystal, but not any shared ones behind its elements' energies and its competing phases."]}}